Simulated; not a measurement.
{"formula": "RbCrUO6(OH)·H2O", "space_group": "P2_1/c", "property": "lattice thermal conductivity", "of": {"temperature_K": 600}, "method": {"name": "the phonons' Boltzmann equation with three-phonon, four-phonon and isotope scattering, and wave-like tunnelling between branches, on forces from r²SCAN", "program": "The DFT code, phono3py 4.13 and FourPhonon 1.3, with our own scripts for the force constants", "known_error": "In our tests near 300 K, some in PBEsol, crystals that were too anharmonic for this method or had imaginary modes came out at 0.3 to 4 times the measured value."}, "notes": ["Wavevectors q are in the reciprocal axes of the conventional cell.", "The vibrations are calculated without spin–orbit coupling, which can shift them with such heavy atoms.", "The remaining notes are on the crystal's structure and ground state.", "Where empty 5f levels set the gap, that in r²SCAN can be far narrower than a hybrid functional's, and we haven't tested it against measurement.", "With spin–orbit coupling a gap in r²SCAN is usually too narrow, so it needn't be nearer the real one than the gap without."], "caution": "Some of these results are doubtful; see the notes after them.", "values": {"conductivity_W_per_m_K": null}, "structure": {"cell": {"a": 8.23, "b": 11.599, "c": 9.224, "beta": 112.78}, "sites": [["Rb", "4e", 0.086, 0.2138, 0.4892], ["Cr", "4e", 0.298, 0.6428, 0.4788], ["U", "4e", 0.477, 0.5761, 0.1798], ["O", "4e", 0.0277, 0.6075, 0.7597], ["O", "4e", 0.1026, 0.62, 0.3519], ["O", "4e", 0.2837, 0.4916, 0.145], ["O", "4e", 0.2938, 0.7434, 0.0844], ["O", "4e", 0.3314, 0.1622, 0.2904], ["O", "4e", 0.3666, 0.5292, 0.5932], ["O", "4e", 0.4036, 0.5831, 0.9049], ["O", "4e", 0.4341, 0.6713, 0.3892], ["H", "4e", 0.0237, 0.0324, 0.7775], ["H", "4e", 0.1543, 0.5937, 0.8045], ["H", "4e", 0.4275, 0.6591, 0.8729]], "relaxed_in": "r²SCAN", "starting_structure": "a measured one from the Crystallography Open Database"}, "ground_state": {"method": "r²SCAN", "program": "dft", "energy_above_hull_meV_per_atom": 0, "magnetic_order": "none"}, "notes_on_the_results": {"notes": ["The conductivity isn't settled, since at 600 K the calculated widths of its phonons are on average 36.8% of their frequencies, counting none as over 100%, and we trust this perturbation theory only up to 8%. Without four-phonon scattering, whose calculated rates are unsure once they are so high, the mean width would be 8.5%. The fitted force constants give no imaginary phonon.", "The solution itself came to 1.04 W/(m K), as a mean over directions. That and the figures below may be far off, and count as no values. In our tests, crystals that were too anharmonic mostly came out at 0.4 to 0.9 times their measured conductivities, but CuI at 4 times. The force constants were fitted to the forces in 70 randomly displaced supercells, with Born charges found by perturbation theory with r²SCAN.", "By direction, the solution came to 1.20 W/(m K) along a, 1.14 along b and 0.64 along c, and its principal values are 0.64, 1.14 and 1.33. The lowest lies 2° from c.", "The heat capacity is 2.37 MJ/(m³ K). In displacements as large as classical thermal motion's, the cubic forces are 24% of the harmonic ones. The strongest bonds set that figure, which says little of a loosely held atom. Over all the modes, most of which carry little heat, the phonons' widths are on average 36.8% of their frequencies, and would be 8.5% without four-phonon scattering. Four-phonon collisions make 56% of the scattering of those that carry the heat.", "Half of the heat is carried by phonons below 28 cm⁻¹, and nine tenths below 865, in a spectrum that reaches 3668 and whose widest gap runs from 1661 to 3555. Half is carried by free paths of over 0.74 nm, in modes that hold 0.78% of the heat capacity. Half is carried by phonons that are faster than 1.3 km/s, and half by those that live longer than 0.69 ps. These medians follow whichever modes still carry the heat, so more scattering can raise them. Those figures are of the mean over directions. In the worst one, half of the heat is carried by modes that hold 0.79% of the heat capacity, and the carriers' velocities have a median component that way of 0.98 km/s, and their lifetimes a median of 0.47 ps. In the best, those are 0.16%, 0.98 km/s and 0.98 ps.", "By frequency, in steps of 100 cm⁻¹ from zero, the shares of the heat are 71, 7, 3, 4, 2, 0, 0, 1, 6 and 6%, with 1% above 1000. By branch, counted from the lowest at each wavevector, the first 6 carry 27, 22, 8, 1, 1 and 1%, and the other 162 together 41%.", "These are the 8 modes with the largest shares of the heat on this mesh of 75 wavevectors, each with its number of equivalent wavevectors, its frequency, speed and lifetime, and their joint share: branch 1 at q = (0, 0, 1/5), ×2, 12 cm⁻¹, 1.7 km/s, 4.1 ps, 4.4%; branch 1 at q = (0, 1/3, 1/5), ×4, 16 cm⁻¹, 1.6 km/s, 2.2 ps, 4.4%; branch 2 at q = (0, 0, 1/5), ×2, 17 cm⁻¹, 2.0 km/s, 3.1 ps, 4.4%; branch 1 at q = (1/5, 1/3, 0), ×4, 14 cm⁻¹, 1.3 km/s, 2.9 ps, 3.7%; branch 2 at q = (1/5, 0, 0), ×2, 12 cm⁻¹, 1.6 km/s, 2.7 ps, 2.9%; branch 2 at q = (0, 1/3, 1/5), ×4, 24 cm⁻¹, 1.8 km/s, 1.1 ps, 2.8%; branch 1 at q = (1/5, 1/3, −1/5), ×4, 18 cm⁻¹, 1.4 km/s, 1.5 ps, 2.3%; branch 3 at q = (1/5, 0, 0), ×2, 22 cm⁻¹, 2.3 km/s, 0.98 ps, 2.2%. The modes nearest Γ also stand for the longer waves that the mesh misses, so their shares, and those of the lowest frequencies, depend on the mesh. The four-phonon rates are sampled at random, so the lifetime and share of a mode that is scattered mostly that way can be far off.", "It would be 12% higher without four-phonon scattering, the same with one isotope of each element, and the same by relaxation times, which treat every collision as resisting the flow. Tunnelling between modes gives 94% of it, or 0.98 W/(m K), which is left out of the shares of the heat above. In grains of 100 nm, whose walls scatter every phonon, it is 1.04 W/(m K), or 100% as much. That includes 0.98 W/(m K) of tunnelling, which was calculated again with the walls' scattering added to the modes' widths. Of the heat in those grains, tunnelling aside, half is carried below 28 cm⁻¹ and nine tenths below 870, and the lowest three branches carry 56%. With tunnelling, the conductivity within such a grain is 1.20 W/(m K) along a, 1.14 along b and 0.64 along c. Tunnelling isn't calculated again for the mean values without four-phonon scattering and with one isotope of each element, but is held at 0.98 W/(m K).", "By the fitted force constants, the lowest optical mode at Γ is 38 cm⁻¹, with 55% of its kinetic energy on U and 32% on O; and the lowest mode of the waves that double the cell, at q = (1/2, 0, 0), is 17 cm⁻¹, moving the atoms mostly along c, with 56% of its kinetic energy on U, 26% on O and 12% on Cr. Under 40 cm⁻¹ the fit can be off by tens of cm⁻¹, and can hide a weak instability. A mode can be low because its atoms are heavy, so these shares needn't show which atom is held most loosely.", "At 600 K its phonons are strongly damped. Heat then also shifts their frequencies, which is left out, and can change the value by a third or more. The widths and the four-phonon share may be too high, and the conductivity too low, since the crystal has stiff bonds, with phonons up to 3668 cm⁻¹, and where such bonds swing, as in a molecular ion, this method can overstate four-phonon scattering. Hydrogen's zero-point motion is large, and its effect on the force constants is left out. In our test, r²SCAN gave LiH 1.5 times its measured conductivity, and NaH 3 times a pressed pellet's.", "A separate calculation of its harmonic spectrum, by frozen waves, found no imaginary mode at its own wavevectors.", "The remaining notes are on the crystal's structure and ground state.", "The ground state's band edges weren't searched for again with spin–orbit coupling, so its gap with that may be too wide."]}, "run_times": {"this_property": ["Drawing of randomly displaced supercells: 10 s on 4 vCPUs (AMD EPYC).", "r²SCAN single point, 74 runs: from 12 s (168 atoms, 2 k-points) to 4.0 min (280 atoms, 4 k-points) on 16 vCPUs, summing to 59 min.", "r²SCAN DFPT permittivity and Born charges with their ground state (56 atoms, 20 k-points, 80-point k-mesh for the field's response in a reduced basis): 9.7 min on 16 vCPUs (AMD EPYC).", "phono3py and FourPhonon, phonon Boltzmann transport with three-phonon scattering and randomly sampled four-phonon processes, after a fit of force constants to given forces (56 atoms, 75 three-phonon q-points): 51 min on 32 vCPUs (AMD EPYC).", "Together these used 46 vCPU-hours."]}}